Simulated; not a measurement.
{"formula": "CaScNi10", "space_group": "Pmmm", "property": "orbital make-up of the electronic states", "method": {"name": "r²SCAN, with Löwdin's projections of the states", "program": "our DFT code", "known_error": "In our tests on 61 crystals, our DFT code and VASP agreed within 0.05 eV on a centre and 1 point on a share nine times in ten, but another choice of orbitals often changes a share by 10 to 60% of itself, and typically moves a centre by 0.1 eV, or by 0.3 for an early metal's d and 0.7 for a metal's p."}, "notes": ["Our DFT code projects the states on free atoms' orbitals, made orthogonal by Löwdin's method, and our own script averages over energy, so counts and shares are approximate.", "A shell's centre is the mean energy of the middle 80% of its filled states, over all its element's atoms, and its marks are the means around their 10% and 90% points. Its count includes its share of the bonds, so a formally empty shell has one too.", "Energies are from the Fermi level, and states are counted down to −12 eV, or −17 for Sc 3d. A shell may have gaps between its marks, so its centre is a mean and needn't be a level. Weight in a distant band can pull a mark far out, and the centre too.", "Densities of states are of both spins, and are converged to about 5%, except beside narrow peaks and in dips. Those at the Fermi level are averaged over about 0.1 eV, so beside a steep edge they take in its tail.", "The rest of the states lies in shells that aren't named, such as most elements' outer s, or in no orbital, as between the atoms. Most metals' empty p shells aren't projected on, so their neighbours' counts and shares take in part of that weight.", "The empty d shell of Ca is projected on for the shares, and not for the counts.", "The d shells of Ca and Sc are wide enough to take in part of the neighbours' states, so their weight in the filled states and at the Fermi level can be too high.", "The remaining notes are on the crystal's structure and ground state.", "r²SCAN can give a metal moments that are too large, or that the real one lacks, and can choose the wrong order."], "values": {"filled_shells": {"Sc 3d": {"electrons_per_atom": 1.8, "centre_eV": -2.51, "lower_mark_eV": -4.7, "upper_mark_eV": -0.6}, "Ni 3d": {"electrons_per_atom": 8.9, "centre_eV": -1.98, "lower_mark_eV": -3.7, "upper_mark_eV": -0.6}}, "states_at_the_fermi_level_per_eV_per_atom": 0.76, "mean_states_per_eV_per_atom_in_ranges_from_the_fermi_level": {"−1.5 to 0 eV": 2.04, "−0.3 to 0 eV": 0.98, "0 to 0.3 eV": 0.67, "0 to 1.5 eV": 0.59}, "shares_at_the_fermi_level_percent": {"Ni 3d": 82, "Sc 3d": 3, "Ca 3d": 2, "the rest": 14}, "states_at_the_fermi_level_per_eV_per_atom_of_its_element": {"Ca 3d": 0.15, "Sc 3d": 0.27, "Ni 3d": 0.74}}, "structure": {"cell": {"a": 3.907, "b": 4.788, "c": 8.299}, "sites": [["Ca", "1a", 0, 0, 0], ["Sc", "1g", 0, 0.5, 0.5], ["Ni", "1d", 0.5, 0, 0.5], ["Ni", "1f", 0.5, 0.5, 0], ["Ni", "2q", 0, 0, 0.3408], ["Ni", "2r", 0, 0.5, 0.1768], ["Ni", "4v", 0.5, 0.2538, 0.2567]], "relaxed_in": "r²SCAN", "starting_structure": "a calculated one, made by putting other elements into a structure from the Materials Project or the Crystallography Open Database and relaxing it with the learned potential PET-OMat"}, "ground_state": {"method": "r²SCAN", "program": "our DFT code", "energy_above_hull_meV_per_atom": 8, "magnetic_order": "ferromagnetic"}, "notes_on_the_results": {"notes": ["Within 1.5 eV of the Fermi level the density of states, per eV and atom and averaged over about 0.1 eV, is highest (2.62) at −1.10 eV. Within 1.5 eV of the Fermi level it is lowest (0.44) at +0.90 eV."]}, "run_times": {"this_property": ["Our DFT code, r²SCAN single point with density of states, 2 runs (12 atoms, 360 k-points, 1,904-point k-mesh for the density of states, spin-polarised): 86 to 91 s each on 16 vCPUs (AMD EPYC).", "Of these, the runs added for the analysis of the shells (methods run: r²SCAN) used 23 vCPU-minutes.", "Of these, the runs added for the analysis of the Fermi level (methods run: r²SCAN) used 24 vCPU-minutes.", "A calculation may also rest on runs that weren't added for it."]}}